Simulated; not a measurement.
{"formula": "K2Zn2O3", "space_group": "C2/m", "property": "band gap", "method": {"name": "HSE06, without phonons or spin–orbit coupling, but for the values that name the coupling", "program": "dft", "known_error": "In our tests on 31 oxides and halides of Zn, Cd, Ga, In, Ge, Sn or Sb, HSE06's gap was nearly always narrower than the measured one, by 0.55 eV on average."}, "values": {"band_gap_eV": 3.1, "gap_type": "direct", "valence_top_at": "Γ", "conduction_bottom_at": "Γ", "least_direct_gap_eV": 3.1, "band_gap_with_spin_orbit_eV": 3.1}, "structure": {"cell": {"a": 11.236, "b": 3.366, "c": 6.697, "beta": 123.8}, "sites": [["K", "4i", 0.4355, 0, 0.6515], ["Zn", "4i", 0.1902, 0, 0.0805], ["O", "2a", 0, 0, 0], ["O", "4i", 0.1973, 0, 0.7729]], "relaxed_in": "r²SCAN", "starting_structure": "a calculated one from the Alexandria database"}, "ground_state": {"method": "r²SCAN", "program": "dft", "energy_above_hull_meV_per_atom": 6, "band_gap_eV": 1.99, "magnetic_order": "none"}, "notes_on_the_results": {"notes": ["Spin–orbit coupling doesn't change the gap in r²SCAN on this structure, and so is taken not to change HSE06's."]}, "run_times": {"this_property": ["HSE06 single point with band energies (7 atoms, 108 k-points, bands at 3 k-points): 13 s on 16 vCPUs (Intel Xeon).", "r²SCAN+SOC single point with band energies (7 atoms, 96 k-points, with a search for the band edges over many further k-points): 9 s on 16 vCPUs (Intel Xeon).", "Together these used 5.9 vCPU-minutes.", "Of these, the runs added for a study of the band edges with spin–orbit coupling (methods run: r²SCAN+SOC) used 2.4 vCPU-minutes.", "A calculation may also rest on runs that weren't added for it."]}}